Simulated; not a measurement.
{"formula": "Li3CuZr2S6", "space_group": "C2/m", "property": "refractive index and optical absorption", "method": {"name": "r²SCAN by independent particles, moved to HSE06's gap, without excitons, local fields, phonons or spin–orbit coupling", "program": "dft", "known_error": "In our tests on 54 crystals with direct gaps over 1.2 eV, it missed the refractive index measured below the gap by 3% on average, while Abbe numbers were about a quarter too high, and absorption near the edge was often only half the measured."}, "notes": ["The onsets share the error of HSE06's gap. In our tests on nine compounds of Cu with an early transition metal, HSE06 was usually too wide, by 0.3 eV on average, and in two such oxides of Ag it was within 0.25.", "Coordinates of k are in the reciprocal axes of the conventional cell.", "The remaining notes are on the crystal's structure and ground state.", "r²SCAN puts Cu's and Ag's filled d levels too high, so such a compound's gap is typically 0.6 to 1.1 eV too narrow, and can close."], "caution": "Some of these results are doubtful; see the notes after them.", "values": {"refractive_index_at_long_wavelengths": 2.77, "electronic_permittivity": 7.7, "refractive_index_at_589_nm": 3.81, "refractive_index_at_589_nm_by_polarisation": {"nearly perpendicular to the ab plane": 2.82, "along b": 4.2, "at 4° from a": 4.26}, "birefringence_at_long_wavelengths": 0.347, "birefringence_at_589_nm": 1.439, "abbe_number": null, "onset_of_direct_absorption_at_1_per_μm_eV": 1.8, "onset_above_band_gap_eV": 0.41, "onset_of_direct_absorption_at_10_per_μm_eV": 2.06, "direct_absorption_at_589_nm_per_μm": 19, "efficiency_of_an_ideal_solar_cell_0.5_μm_thick_by_direct_absorption_percent": 20.3}, "structure": {"cell": {"a": 6.359, "b": 10.993, "c": 6.435, "beta": 109.33}, "sites": [["Li", "2a", 0, 0, 0], ["Li", "4g", 0, 0.334, 0], ["Cu", "2d", 0, 0.5, 0.5], ["Zr", "4h", 0, 0.1671, 0.5], ["S", "4i", 0.2414, 0, 0.7436], ["S", "8j", 0.2499, 0.3309, 0.7409]], "relaxed_in": "r²SCAN", "starting_structure": "a calculated one from the Alexandria database"}, "ground_state": {"method": "r²SCAN", "program": "dft", "energy_above_hull_meV_per_atom": 59, "magnetic_order": "none"}, "notes_on_the_results": {"notes": ["Every transition is moved up by 0.75 eV, which makes the least direct gap 1.39 eV, as in HSE06. That is also its band gap.", "The transition across r²SCAN's least direct gap, at the zone-boundary point k = (0, 1, 0), is forbidden or nearly so: its Kane energy 2|p|²/m is under 0.01 eV. The first transition at that point whose mean Kane energy is 1 eV or more lies 2.57 eV higher.", "Direct absorption that is under 1 per μm, but can still matter in a thick piece, begins at the least direct gap of 1.39 eV.", "The polarisations' onsets lie close together: their spread, from where one reaches 1 per μm to where all do, is 0.02 eV.", "Up to 8 eV, the mean ε₂, smoothed by 0.1 eV, has peaks of 6.7 at 2.2 eV, 4.6 at 3.2 eV, 9.3 at 4.1 eV and 9.5 at 6.9 eV.", "Light of 589 nm lies above the direct gap, so the index there is the real part of a complex one, which we haven't tested and which can change fast with the wavelength. The mean index doesn't rise from 656 nm to 486, where it is 3.37 and 2.48, so it has no Abbe number.", "Sunlight (AM1.5G) offers 33.2 mA/cm² above the band gap of 1.39 eV, of which a film 500 nm thick on a mirror, with no reflection at its front, absorbs 20.4. With only the radiative loss of a perfect absorber with that gap, a film's efficiency would be 20.3%. That is as uncertain as the absorption near the edge.", "The shift exceeds the gap that it corrects, so the strength of the absorption near the edge is uncertain."]}, "run_times": {"this_property": ["HSE06 single point with band energies (12 atoms, 84 k-points, bands at 7 k-points): 43 s on 16 vCPUs (Intel Xeon).", "r²SCAN single point with independent-particle optics (12 atoms, 180 k-points, 97 bands, k·p interpolation between the k-points): 71 s on 4 vCPUs (Intel Xeon).", "r²SCAN single point with independent-particle optics (12 atoms, 180 k-points, 1 k-point for the optics, 27 empty bands): 29 s on 4 vCPUs (Intel Xeon).", "Together these used 18 vCPU-minutes."]}}